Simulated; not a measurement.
{"formula": "AgGeF6", "space_group": "P-1", "property": "orbital make-up of the electronic states", "method": {"name": "r²SCAN, with Löwdin's projections of the states", "program": "our DFT code", "known_error": "In our tests on 61 crystals, our DFT code and VASP agreed within 0.05 eV on a centre and 1 point on a share nine times in ten, but another choice of orbitals often changes a share by 10 to 60% of itself, and typically moves a centre by 0.1 eV, or by 0.3 for an early metal's d and 0.7 for a metal's p."}, "notes": ["Our DFT code projects the states on free atoms' orbitals, made orthogonal by Löwdin's method, and our own script averages over energy, so counts and shares are approximate.", "A shell's centre is the mean energy of the middle 80% of its filled states, over all its element's atoms, and its marks are the means around their 10% and 90% points. Its count includes its share of the bonds, so a formally empty shell has one too.", "What a shell has below the lowest energy that is counted, as in the 2s bands of N, O and F, is left out, so its count can be short.", "Energies are from the valence-band top, and states are counted down to −12 eV, or −17 for Ge 4s. A shell may have gaps between its marks, so its centre is a mean and needn't be a level. Weight in a distant band can pull a mark far out, and the centre too.", "The shares of the highest filled and the lowest empty state are means over any states that are degenerate with them. Those within 0.3 eV can differ, since a flatter band nearby can outweigh that state.", "The rest of the states lies in shells that aren't named, such as most elements' outer s, or in no orbital, as between the atoms. Most metals' empty p shells aren't projected on, so their neighbours' counts and shares take in part of that weight.", "The remaining notes are on the crystal's structure and ground state.", "r²SCAN can choose the wrong magnetic order, or give one to a crystal that really has none."], "caution": "The crystal's structure or ground state is in some doubt; see the notes after the results.", "structure": {"cell": {"a": 4.942, "b": 5.149, "c": 5.339, "alpha": 65.15, "beta": 89.24, "gamma": 60.14}, "sites": [["Ag", "1a", 0, 0, 0], ["Ge", "1f", 0.5, 0, 0.5], ["F", "2i", 0.1286, 0.1491, 0.2681], ["F", "2i", 0.2654, 0.1597, 0.7273], ["F", "2i", 0.4513, 0.398, 0.2927]], "relaxed_in": "r²SCAN", "starting_structure": "a calculated one, made by putting other elements into a structure from the Materials Project or the Crystallography Open Database and relaxing it with the learned potential PET-OMat"}, "values": {"filled_shells": {"Ag 4d": {"electrons_per_atom": 9.3, "centre_eV": -1.95, "lower_mark_eV": -4.5, "upper_mark_eV": -0.3}, "Ge 4s": {"electrons_per_atom": 0.5, "centre_eV": -7.83, "lower_mark_eV": -7.9, "upper_mark_eV": -6.4}, "Ge 4p": {"electrons_per_atom": 0.7, "centre_eV": -4.91, "lower_mark_eV": -5.8, "upper_mark_eV": -2.6}, "F 2p": {"electrons_per_atom": 5.6, "centre_eV": -2.88, "lower_mark_eV": -5.5, "upper_mark_eV": -1.2}}, "shares_within_0.3_eV_of_the_valence_band_top_percent": {"Ag 4d": 59, "F 2p": 38, "the rest": 2}, "shares_within_0.3_eV_of_the_conduction_band_bottom_percent": {"Ag 4d": 63, "F 2p": 33, "Ge 4p": 1, "the rest": 3}, "shares_of_the_highest_filled_state_percent": {"Ag 4d": 63, "F 2p": 34, "the rest": 3}, "shares_of_the_lowest_empty_state_percent": {"Ag 4d": 63, "F 2p": 34, "Ge 4s": 1, "the rest": 3}}, "ground_state": {"method": "r²SCAN", "program": "our DFT code", "energy_above_hull_meV_per_atom": 0, "magnetic_order": "antiferromagnetic"}, "notes_on_the_results": {"notes": ["The remaining notes are on the crystal's structure and ground state.", "Without a U, the gap in r²SCAN of a compound with moments on an open d shell can be several times too narrow."]}, "run_times": {"this_property": ["Our DFT code, r²SCAN single point with density of states (16 atoms, 90 k-points, 1,001-point k-mesh for the density of states, spin-polarised): 1.7 min on 16 vCPUs (AMD EPYC)."]}}